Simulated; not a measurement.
{"formula": "Rb3Ag4Br9", "space_group": "R-3m", "property": "orbital make-up of the electronic states", "method": {"name": "r²SCAN+rVV10, with Löwdin's projections of the states", "program": "our DFT code", "known_error": "In our tests on 61 crystals, our DFT code and VASP agreed within 0.05 eV on a centre and 1 point on a share nine times in ten, but another choice of orbitals often changes a share by 10 to 60% of itself, and typically moves a centre by 0.1 eV, or by 0.3 for an early metal's d and 0.7 for a metal's p."}, "notes": ["Our DFT code projects the states on free atoms' orbitals, made orthogonal by Löwdin's method, and our own script averages over energy, so counts and shares are approximate.", "A shell's centre is the mean energy of the middle 80% of its filled states, over all its element's atoms, and its marks are the means around their 10% and 90% points. Its count includes its share of the bonds, so a formally empty shell has one too.", "Energies are from the Fermi level, and states are counted down to −12 eV, or −17 for Rb 4p and Br 4p. A shell may have gaps between its marks, so its centre is a mean and needn't be a level. Weight in a distant band can pull a mark far out, and the centre too.", "Densities of states are of both spins, and are converged to about 5%, except beside narrow peaks and in dips. Those at the Fermi level are averaged over about 0.1 eV, so beside a steep edge they take in its tail.", "The empty d shell of Rb isn't projected on, though those of Ca, Sr and Ba are. So the other atoms' figures take in part of that weight, and can read up to about a fifth higher than they would beside one of those three.", "The rest of the states lies in shells that aren't named, such as most elements' outer s, or in no orbital, as between the atoms. Most metals' empty p shells aren't projected on, so their neighbours' counts and shares take in part of that weight.", "These states are calculated without spin–orbit coupling, which would split Br 4p and Rb 4p."], "caution": "The crystal's structure or ground state is in some doubt; see the notes after the results.", "structure": {"cell": {"a": 7.433, "c": 30.573}, "sites": [["Rb", "3a", 0, 0, 0], ["Rb", "6c", 0, 0, 0.4223], ["Ag", "6c", 0, 0, 0.1669], ["Ag", "6c", 0, 0, 0.28], ["Br", "9e", 0.5, 0, 0], ["Br", "18h", 0.1635, 0.8365, 0.8937]], "relaxed_in": "r²SCAN+rVV10", "starting_structure": "a calculated one from the Alexandria database"}, "values": {"filled_shells": {"Rb 4p": {"electrons_per_atom": 6.0, "centre_eV": -10.48, "lower_mark_eV": -10.6, "upper_mark_eV": -10.4}, "Ag 4d": {"electrons_per_atom": 9.8, "centre_eV": -3.26, "lower_mark_eV": -4.6, "upper_mark_eV": -1.5}, "Br 4p": {"electrons_per_atom": 5.6, "centre_eV": -2.43, "lower_mark_eV": -4.5, "upper_mark_eV": -0.9}}, "states_at_the_fermi_level_per_eV_per_atom": 0.24, "mean_states_per_eV_per_atom_in_ranges_from_the_fermi_level": {"−1.5 to 0 eV": 0.69, "−0.3 to 0 eV": 0.26, "0 to 0.3 eV": 0.38, "0 to 1.5 eV": 0.083}, "shares_at_the_fermi_level_percent": {"Br 4p": 67, "Ag 4d": 31, "the rest": 2}, "states_at_the_fermi_level_per_eV_per_atom_of_its_element": {"Ag 4d": 0.3, "Br 4p": 0.29}}, "ground_state": {"method": "r²SCAN+rVV10", "program": "our DFT code", "energy_above_hull_meV_per_atom": 33, "magnetic_order": "none"}, "notes_on_the_results": {"notes": ["Within 1.5 eV of the Fermi level the density of states, per eV and atom and averaged over about 0.1 eV, is highest (1.36) at −1.35 eV. Within 1.5 eV of the Fermi level it is lowest (0.000) at +1.45 eV.", "The remaining notes are on the crystal's structure and ground state.", "The crystal's relaxation began in space group R32 with 16 atoms in the primitive cell, and ended within 0.03 Å of the higher symmetry of space group R-3m.", "By the formula's charges, there are holes on its Ag or its anions, which r²SCAN+rVV10 may spread too far. So the real crystal may have moments or a gap, as most other salts with such holes do in our calculations."]}, "run_times": {"this_property": ["Our DFT code, r²SCAN+rVV10 single point with density of states (16 atoms, 6×6×6 k-mesh, 11×11×11 k-mesh for the density of states): 65 s on 16 vCPUs (AMD EPYC)."]}}